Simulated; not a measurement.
{"fragment": "PO", "formula": "PO", "face": "NiAl(110)", "about": "Part of a survey of atoms and small clusters of C, B, Si and P, some with N or O, which a precursor or co-reactant might leave in the thermal atomic layer deposition of NiAl on itself. The slab was cut from the crystal at rev-vdW-DF2's lattice (a = 2.881 Å), and is 6.2 Å thick, with its lowest 50% of atoms held and Al and Ni outermost. In rev-vdW-DF2 it had the lowest surface energy of 8 endings of 5 low-index faces that aren't polar, each in its smallest cell, at chemical potentials midway between those of the film's equilibria with its two neighbouring solids. In rev-vdW-DF2's tests of this slab with Cl, CO and an adatom, a finer k-mesh than the energies' moved an energy of adsorption by up to 0.02 eV (1.2%), a wider cell (where the site was the same) by 0.01 eV (1.1%), and more held layers by 0.04 eV (2.9%), where the percentages are of those energies' mean size.", "method": "Plane-wave PAW DFT. rev-vdW-DF2 made the structures and vibrations, from starts that learned potentials proposed, and r²SCAN+rVV10, optB88-vdW and RPBE are single points on those structures. optB88-vdW is close kin to rev-vdW-DF2, so their agreement shows little, and RPBE has no dispersion, so it binds large fragments too weakly. A star marks what is adsorbed. Each fragment is alone in its cell on a clean face, where a film that grows is crowded and rough. Energies are electronic, with no zero-point energy unless they say so. The slab is Al32Ni32, with its lowest 32 atoms held, in a cell of 0.94 nm² by 22.5 Å, with a dipole correction. Its k-mesh is 2×2 shifted for structures and 3×3 for energies, which are extrapolated from a Gaussian smearing of 0.2 eV. Each energy had a search for lower electronic states. rev-vdW-DF2's also tested for a magnet, and the other methods have spin only where it found one. Free molecules and solids were relaxed in rev-vdW-DF2 too, in cells and meshes of their own, and each method has one cutoff for them and the slab. Atoms count as bonded within 1.22 times the sum of their covalent radii plus 0.1 Å, and hollows of different stacking aren't told apart. Wavenumbers are with the slab held still, so by the reduced mass the stretch of a bond to one of its atoms is too low, by up to about half where that atom is much the lighter.", "search": "The learned potential PET-MAD relaxed 40 starts, which were made by docking it at random sites. It then tried 16 changes to the lowest. Another learned potential relaxed 48 more starts. DFT relaxed 4 of the proposed structures.", "known_errors": ["Against 9 binding energies of H, O and small molecules on Ru, Rh and Ir, derived from measurements, the mean absolute error was 0.33 eV (29% of the mean size) in rev-vdW-DF2, 0.49 (43%) in r²SCAN+rVV10, 0.33 (29%) in optB88-vdW and 0.29 (25%) in RPBE. In rev-vdW-DF2, all of them were too strong. RPBE's error is mostly that of NH₃ and two alkanes, which it binds too weakly or not at all. In rev-vdW-DF2, 7 differences between them of over 0.2 eV (0.61 on average) were 25% off, and 100% had the right sign. So rev-vdW-DF2 missed our pass mark (0.2 eV and 25%, with differences under 50% off and 85% right in sign). Trends between faces are barely tested. No measured case had a halogen, a precursor or a large ligand, or was on Mo or a compound.", "No measured case had B, Si, P, a bare cluster or a C–C scission, and the error in an energy of formation grows with each atom.", "A random 75 early fragments were searched again, about three times as hard and from another seed. In rev-vdW-DF2 that found a state over 0.1 eV lower (3% of a mean formation energy) in 6 of them, by at most 0.8 eV. The larger ones among them had had about 50 to 65 starts on PET-MAD, where later ones have 112."], "first_starts_that_became_something_else_on_PET-MAD": {"O* + P*": 2}, "formation_energy_eV": {"reaction": "H2O(g) + PH3(g) → PO* + 2.5 H2(g)", "rev-vdW-DF2": -1.01, "r²SCAN+rVV10": -1.02, "optB88-vdW": -1.07, "RPBE": -0.32, "range": "0.75 eV, 88% of their mean size (0.06 eV without RPBE)", "signs": "agree"}, "in_rev-vdW-DF2": {"bonded": "O to 1 Al; P to 2 Al and 2 Ni", "bonds_to_the_slab_Å": {"O1–Al(s)": [1.82], "P2–Ni(s)": [2.25, 2.25], "P2–Al(s)": [2.59, 2.91]}, "own_bonds_Å": {"O1–P2": 1.63}, "bader_charge_e": -0.83, "bader_charges_e": {"O1": -1.48, "P2": 0.65}, "work_function_eV": {"clean": 4.89, "with_it": 5.16}, "d_band_centre_of_the_bonded_atoms_when_clean_eV": -1.53, "largest_move_of_a_slab_atom_Å": 0.27, "poses_and_their_eV_above_it_on_the_structures_mesh": [["O to 1 Al; P to 2 Al and 2 Ni", 0.0], ["O to 2 Al; P to 1 Al and 2 Ni", 0.16], ["O to 1 Al and 1 Ni; P to 2 Al and 2 Ni", 0.2], ["P to 2 Al and 2 Ni", 0.38]], "structure_Å": "O1 0.00 0.00 1.92; P2 1.32 -0.93 1.68; Al(s) -0.39 0.28 0.16; Al(s) 3.21 -2.27 -0.07; Ni(s) 0.72 -2.17 -0.09; Ni(s) 2.29 0.04 -0.09"}, "run_times": ["a search for a fragment's poses with the learned potential PET-MAD (66 atoms): 197 s on 16 vCPUs (Intel Xeon).", "relaxations with a learned potential, and not DFT (66 atoms): 6 s on one shared H100.", "rev-vdW-DF2 relaxation of a slab, 5 runs (64 to 66 atoms): 23 to 125 s each on 16 vCPUs (AMD EPYC, Intel Xeon).", "rev-vdW-DF2 single point on a slab, with a search for lower electronic states, 3 runs (64 to 66 atoms): 11 to 173 s each on 16 vCPUs (AMD EPYC).", "r²SCAN+rVV10 single point on a slab, with a search for lower electronic states, 2 runs (64 to 66 atoms): 71 to 78 s each on 16 vCPUs (AMD EPYC).", "optB88-vdW single point on a slab, with a search for lower electronic states, 2 runs (64 to 66 atoms): 18 to 28 s each on 16 vCPUs (AMD EPYC).", "RPBE single point on a slab, with a search for lower electronic states, 2 runs (64 to 66 atoms): 17 to 35 s each on 16 vCPUs (AMD EPYC, Intel Xeon).", "rev-vdW-DF2 force constants of an adsorbate by finite differences in the DFT code (66 atoms): 94 s on 16 vCPUs (AMD EPYC)."]}